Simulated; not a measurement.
{"formula": "TaB2", "space_group": "P6/mmm", "property": "the elastic constants, and the bulk, shear and Young's moduli", "method": {"name": "small strains, starting from the crystal as relaxed in LAK", "program": "VASP 6.6.1", "run_in": "LAK", "as_run": ["VASP strained the relaxed crystal, in LAK."], "in_general": "The cell is strained slightly along each independent direction, its atoms are relaxed, and the elastic constants are read from the stresses, in the ground state's own method and magnetic order. The moduli are Hill's means for a dense polycrystal at 0 K. They say how a perfect crystal gives at first, and nothing of when it yields or breaks. Our DFT code, VASP or ABINIT gives the forces and stresses, and our own scripts fit the constants to them. Outside our DFT code they also relax the atoms, and they correct VASP's stress for its cutoff."}, "notes": ["VASP strained the relaxed crystal, in LAK."], "structure": {"cell": {"a": 3.096, "c": 3.35}, "sites": [["Ta", "1a", 0, 0, 0], ["B", "2d", "1/3", "2/3", 0.5]], "relaxed_in": "LAK", "starting_structure": "a measured one from the Crystallography Open Database"}, "values": {"bulk_modulus_in_GPa": 311, "shear_modulus_in_GPa": 200, "Young's_modulus_in_GPa": 494}, "notes_on_the_results": {"notes": ["Elastic constants in GPa (atoms relaxed under strains of about 2%, x along a and y in the plane of a and b): C₁₁ = 615, C₁₂ = 147, C₁₃ = 213, C₃₃ = 441, C₄₄ = 212.", "A polycrystal, by Hill's mean: bulk modulus 311 GPa, shear modulus 200 GPa, Young's modulus 494 GPa, Poisson's ratio 0.24."]}, "run_times": {"this_calculation": ["The learned potential PET-OMat, finite-difference Hessian to precondition DFT's relaxation, 4 runs (3 atoms): 1 to 10 s each on 4 vCPUs (AMD EPYC), summing to 22 s.", "VASP, LAK relaxation in a fixed cell for the elastic constants, 4 runs (3 atoms, 12,672 k-points): from 43 s (1 step) to 7.5 min (2 steps) on 16 vCPUs (Intel Xeon), summing to 17 min.", "Together these used 4.5 vCPU-hours."]}}